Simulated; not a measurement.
{"formula": "BaYCuSe3", "space_group": "Cmcm", "property": "lattice thermal conductivity", "of": {"temperature_K": 600}, "method": {"name": "the phonons' Boltzmann equation with three-phonon, four-phonon and isotope scattering, and wave-like tunnelling between branches, on forces from r²SCAN+rVV10", "program": "The DFT code, phono3py 4.13 and FourPhonon 1.3, with our own scripts for the force constants", "known_error": "In our test of r²SCAN near 300 K on 7 crystals with such strongly damped phonons, it was typically a factor of 1.4 from the measured value, and mostly too low."}, "notes": ["The crystal is taken as perfectly ordered, and any mixing of its elements on one kind of site, as in a solid solution, would usually lower the conductivity, and greatly if their masses differ widely.", "The conductivity is a mean over directions, for the perfect lattice as it is at 0 K, whether or not that survives to this temperature.", "The force constants were fitted to the forces in 118 randomly displaced supercells, with Born charges found by perturbation theory with r²SCAN.", "The strongest bonds set the cubic forces' share, which says little of a loosely held atom.", "The carriers' medians are weighted by the heat that each mode carries, and that of the free path needn't be the product of the other two. These medians follow whichever modes still carry the heat, so more scattering can raise them.", "The carriers' speed along a direction is only its part that way, and the figures that name no direction are of the mean.", "Branches are counted from the lowest at each wavevector.", "The phonons' mesh has 750 wavevectors, and a listed mode's share of the heat is that of all its equivalent wavevectors together. The modes nearest Γ also stand for the longer waves that the mesh misses, so their shares, and those of the lowest frequencies, depend on the mesh. The four-phonon rates are sampled at random, so the lifetime and share of a mode that is scattered mostly that way can be far off.", "Tunnelling between branches is in the conductivity, and is left out of the shares of the heat and of the medians.", "The grains' walls are taken to scatter every phonon. The values by axis within one grain have the bulk crystal's tunnelling.", "An element's sites are numbered in the order in which the structure lists them.", "Wavevectors q are in the reciprocal axes of the conventional cell. After ≡ comes the shortest equivalent one.", "The remaining notes are on the crystal's structure and ground state.", "r²SCAN+rVV10 puts Cu's and Ag's filled d levels too high, so such a compound's gap is typically 0.6 to 1.1 eV too narrow, and can close."], "caution": "Some of these results are doubtful; see the notes after them.", "values": {"conductivity_W_per_m_K": 1.1, "conductivity_by_axis_W_per_m_K": {"a": 1.6, "b": 0.8, "c": 1.0}, "isotopically_pure_conductivity_W_per_m_K": 1.2, "conductivity_in_100_nm_grains_W_per_m_K": 0.98, "conductivity_by_axis_within_one_100_nm_grain_W_per_m_K": {"a": 1.4, "b": 0.63, "c": 0.93}, "frequency_below_which_heat_is_carried_in_100_nm_grains_cm-1": {"50%": 50, "90%": 130}, "percent_of_heat_by_the_lowest_three_branches_in_100_nm_grains": 55, "lattice_thermal_diffusivity_mm2_per_s": 0.71, "isochoric_heat_capacity_MJ_per_m3_K": 1.61, "heat_carriers": {"median_free_path_nm": 9.0, "median_speed_km_per_s": 2.0, "median_lifetime_ps": 4.9, "percent_of_heat_capacity_that_carries_half_the_heat": 1.4}, "heat_carriers_along_the_best_direction": {"median_speed_km_per_s": 1.7, "median_lifetime_ps": 4.4, "percent_of_heat_capacity_that_carries_half_the_heat": 0.99}, "heat_carriers_along_the_worst_direction": {"median_speed_km_per_s": 1.8, "median_lifetime_ps": 7.7, "percent_of_heat_capacity_that_carries_half_the_heat": 0.2}, "frequency_below_which_heat_is_carried_cm-1": {"50%": 44, "90%": 128}, "percent_of_heat_by_frequency_cm-1": {"0 to 20": 16, "20 to 40": 30, "40 to 60": 20, "60 to 80": 11, "80 to 100": 4, "100 to 120": 6, "120 to 140": 5, "140 to 160": 1, "160 to 180": 1, "over 180": 5}, "percent_of_heat_by_branch": {"1": 16, "2": 21, "3": 24, "4": 5, "5": 5, "6": 3, "7 to 36": 26}, "modes_that_carry_the_most_heat": [{"branch": 3, "at": "q = (0, 1/5, 0)", "equivalent_wavevectors": 2, "frequency_cm-1": 17, "speed_km_per_s": 3.6, "lifetime_ps": 48, "percent_of_heat": 3.6}, {"branch": 2, "at": "q = (1/15, 1/5, 0)", "equivalent_wavevectors": 4, "frequency_cm-1": 16, "speed_km_per_s": 2.1, "lifetime_ps": 60, "percent_of_heat": 3.2}, {"branch": 3, "at": "q = (1/15, 0, 0)", "equivalent_wavevectors": 2, "frequency_cm-1": 23, "speed_km_per_s": 4.3, "lifetime_ps": 23, "percent_of_heat": 2.9}, {"branch": 3, "at": "q = (1/15, 1/5, 0)", "equivalent_wavevectors": 4, "frequency_cm-1": 31, "speed_km_per_s": 4.2, "lifetime_ps": 10, "percent_of_heat": 2.1}, {"branch": 3, "at": "q = (1/15, 1/5, 1/5)", "equivalent_wavevectors": 8, "frequency_cm-1": 37, "speed_km_per_s": 3.5, "lifetime_ps": 6.3, "percent_of_heat": 1.7}, {"branch": 3, "at": "q = (1/15, 0, 1/5)", "equivalent_wavevectors": 4, "frequency_cm-1": 33, "speed_km_per_s": 3.6, "lifetime_ps": 9.5, "percent_of_heat": 1.6}, {"branch": 3, "at": "q = (0, 0, 1/5)", "equivalent_wavevectors": 2, "frequency_cm-1": 26, "speed_km_per_s": 3.5, "lifetime_ps": 13, "percent_of_heat": 1.4}, {"branch": 1, "at": "q = (0, 1/5, 1/5)", "equivalent_wavevectors": 4, "frequency_cm-1": 17, "speed_km_per_s": 2.1, "lifetime_ps": 22, "percent_of_heat": 1.2}], "heat_capacity_weighted_anharmonic_linewidth_percent_of_frequency": 5.5, "that_linewidth_without_four_phonon_scattering_percent": 3.5, "cubic_forces_at_classical_thermal_displacements_percent_of_harmonic": 28, "four_phonon_percent_of_heat_carrying_phonons_scattering": 17, "tunnelling_percent_of_conductivity": 17}, "structure": {"cell": {"a": 4.148, "b": 13.908, "c": 10.591}, "sites": [["Ba", "4c", 0, 0.2538, 0.25], ["Y", "4a", 0, 0, 0], ["Cu", "4c", 0, 0.533, 0.25], ["Se", "4c", 0, 0.9321, 0.25], ["Se", "8f", 0, 0.3648, 0.5616]], "relaxed_in": "r²SCAN+rVV10", "starting_structure": "a calculated one from the Materials Project"}, "ground_state": {"method": "r²SCAN+rVV10", "program": "dft", "energy_above_hull_meV_per_atom": 0, "magnetic_order": "none"}, "notes_on_the_results": {"notes": ["The conductivity would be 21% higher without four-phonon scattering, and 1% lower in the relaxation-time approximation.", "Our own correction for the longest sound waves, which phono3py's mesh samples poorly, gives 9% of the conductivity.", "Tunnelling isn't calculated again for the mean values without four-phonon scattering, with one isotope of each element and in grains, but is held at 0.20 W/(m K).", "By the fitted force constants, the lowest optical mode at Γ is 51 cm⁻¹, with 37% of its kinetic energy on Se (26% on Se2 and 11% on Se1), 37% on Ba and 21% on Y; and the lowest mode of the waves that double the cell, at the zone-boundary point q = (1, 0, 0) ≡ (0, 1, 0), is 23 cm⁻¹, moving the atoms mostly along c, with 41% of its kinetic energy on Se (31% on Se2 and 11% on Se1), 32% on Ba and 20% on Y. Under 40 cm⁻¹ the fit can be off by tens of cm⁻¹, and can hide a weak instability.", "At 600 K its phonons are strongly damped. Heat then also shifts their frequencies, which is left out, and can change the value by a third or more.", "A separate calculation of its harmonic spectrum, by frozen waves, found no imaginary mode at its own wavevectors."]}, "run_times": {"this_property": ["Drawing of randomly displaced supercells: 1 s on 4 vCPUs (Intel Xeon).", "r²SCAN+rVV10 single point, 122 runs: from 11 s (48 atoms, 4 k-points) to 84 s (60 atoms, 24 k-points) on 16 vCPUs, summing to 44 min.", "r²SCAN DFPT permittivity and Born charges with their ground state (12 atoms, 96 k-points, further k-points of its own for the field's response): 43 s on 16 vCPUs (AMD EPYC).", "phono3py and FourPhonon, phonon Boltzmann transport with three-phonon scattering and randomly sampled four-phonon processes, after a fit of force constants to given forces (12 atoms, 750 three-phonon q-points): 4.2 min on 16 vCPUs (AMD EPYC).", "Together these used 13 vCPU-hours."]}}